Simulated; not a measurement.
{"step": "H in the O vacancy → the vacancy + H on a nearby anion, in a cell of charge +1", "site": "a vacancy of O", "place": "4.7 Å into the amorphous Al₂O₃ from interface 2, the N face, (000-1), of GaN under Al₂O₃", "stack": "Al₂O₃ on GaN(0001)", "series": ["the step H in the O vacancy → the vacancy + H on a nearby anion, in a cell of charge +1, at the O vacancy of amorphous Al₂O₃ in a stack of Al₂O₃ on GaN(0001), by its depth at interface 2, the N face, (000-1), of GaN under Al₂O₃", "H in the O vacancy → the vacancy + H on a nearby anion, in a cell of charge +1, at the vacancy that O263 leaves in a stack of Al₂O₃ on Al₀.₂₅Ga₀.₇₅N(0001), and in stacks of the same bonding, by the channel's share of Al"], "model": "The clean cell has 285 atoms and is 11.5 × 11.5 Å in the plane. It repeats 13 Å of GaN and 11 Å of amorphous Al₂O₃, with no vacuum. The cell is a periodic stack of 13 Å of GaN(0001), at its own r²SCAN lattice in the plane, and 11 Å of amorphous Al₂O₃, of about 3.2 g/cm³. The channel's two faces have 14 Ga–O, 12 N–Al, 3 N–H and 1 Ga–H bonds. The film has just enough oxygen to close every shell. The learned potentials NEP89 and PET-MAD melted the film and cooled it over about 110 ps, with restraints that kept the faces' chosen bonds, the layers and a small dipole, and hindered its crystallising. It was chosen from several such quenches for a clean gap and a weak field in the channel, in r²SCAN. r²SCAN made and undid 24 defects in it, to let it settle, and relaxed its atoms and its period. A real interface has many local structures, and this is only one model. The disorder of so small a cell leaves a built-in field of about 0.9 V/nm in the film, in HSE06, which shifts its levels with depth. The Al₂O₃ has partly ordered, following the crystal, with its O in five planes, so it is no true glass, though its band edges are taken as the glass's.", "method": "Plane-wave PAW DFT in our DFT code, with waves that fade out about a cutoff of 510 eV and end at 561, the one k-point (¼, ¼, ¼) and 0.01 eV of Gaussian smearing. A model of springs sketched routes for this step, with its possible partners and the sides from which they meet. A learned potential followed those, and proposed 4 routes. The meta-GGA r²SCAN took a single point at each one's top, and relaxed the ends of the lowest 2, with all atoms free in a fixed lattice. It ran a climbing-image nudged elastic band of five inner images on 1 of them. The screened hybrid HSE06 then relaxed that route's ends and band again. The values in the double range-separated hybrid HISS are single points on HSE06's structures. A charge's periodic images are removed by this study's own solution of Komsa and Pasquarello's model for layered dielectrics. A band edge is the bulk's in the same functional, lined up by the potential in its layer. Every functional's start, top and end were solved with a search for lower electronic states. This is one step at one site of one model, and another mechanism can be lower. The energies have no vibrations, tunnelling or temperature.", "known_errors": "Against 10 measured activation energies of H₂'s reaction with dangling bonds and of the H's loss, with zero-point terms, HSE06 was 0.35 eV off on average (16% of their size). That missed our marks, but beat predicting no change between like cases. The others' mean misses were: HISS 0.36 eV (17%), r²SCAN 0.39 eV (18%). At the Si and Ge of a channel, its barriers counted from H₂ in the gas were on average 0.33 eV too low (21%), and its energies to free an H atom 0.48 eV too high (18%). Some of the measured barriers count from H₂ dissolved in the oxide, which could move that first error by 0.1 eV (6%) either way. Those are all in Si, SiGe, SiC or SiO₂, and no other material's, passivant's or step's energy was checked. In 162 cases drawn at random, a wider search from another seed found a top over 0.1 eV lower in r²SCAN for 11, by up to 1.05 eV (65% of its barrier). In 124 cases, VASP's r²SCAN barrier on the same structures differed by 0.01 eV on average (0.9%).", "notes": ["The two paths differ in whether Al178–O217 changes, so some of the functionals' spread may come from that."], "conventions": "The reaction energy is the end's less the start's. Each is this route's own local minimum, with the reactants or the products side by side, and their lowest form can lie well under it. Atoms keep their numbers in the clean stack, but for added ones and the site's own H, which follow those, and z runs across the layers. Each near atom is given in one periodic image, so a bond may cross the cell's edge. An IAO charge is an atom's charge in our DFT code's intrinsic atomic orbitals. This thin cell's gap is wider than the bulk's, so it can hold a carrier on atoms that it would leave in a thick layer.", "bonds_in_HSE06": {"broken": ["O155–Al213", "Al248–H286", "Al252–H286"], "formed": ["Al182–O239", "O193–H286"]}, "barrier_eV": {"HSE06": 3.15, "HISS": 3.41, "r²SCAN": 3.23}, "reverse_barrier_eV": {"HSE06": 0.32, "HISS": 0.31, "r²SCAN": 0.23}, "reaction_energy_eV": {"HSE06": 2.84, "HISS": 3.1, "r²SCAN": 3.0}, "agreement_of_the_functionals": {"spread_of_the_barrier": "0.26 eV, or 8% of HSE06's barrier", "all_give_the_reaction_energy_one_sign": true}, "paths": {"HSE06": {"distance_along_it_angstrom": [0.0, 0.55, 1.02, 1.58, 2.17, 2.66, 3.11], "uncorrected_energy_eV": [0.0, 0.02, 0.29, 1.51, 3.14, 2.92, 2.83], "lengths_angstrom": {"O155–Al213": [2.22, 2.53, 2.65, 2.66, 2.67, 2.64, 2.62], "Al182–O239": [2.47, 2.29, 2.24, 2.21, 2.17, 2.14, 2.06], "O193–H286": [2.61, 2.6, 2.33, 1.83, 1.16, 0.99, 0.99], "Al248–H286": [1.89, 1.89, 1.84, 1.79, 1.82, 2.08, 2.26], "Al252–H286": [1.82, 1.8, 1.79, 1.92, 2.3, 2.55, 2.65]}}, "r²SCAN": {"distance_along_it_angstrom": [0.0, 0.58, 1.08, 1.74, 2.31, 2.79, 3.18], "uncorrected_energy_eV": [0.0, 0.02, 0.26, 1.73, 3.22, 3.06, 2.99], "lengths_angstrom": {"O155–Al213": [2.17, 2.47, 2.63, 2.63, 2.64, 2.62, 2.6], "Al178–O217": [2.29, 2.61, 2.75, 2.78, 2.79, 2.79, 2.84], "Al182–O239": [2.51, 2.3, 2.23, 2.19, 2.16, 2.12, 2.06], "O193–H286": [2.61, 2.62, 2.37, 1.78, 1.14, 1.0, 1.0], "Al248–H286": [1.88, 1.89, 1.83, 1.78, 1.84, 2.11, 2.26], "Al252–H286": [1.81, 1.8, 1.78, 1.97, 2.33, 2.57, 2.67]}}}, "hydrogen's_vibrations_in_r²SCAN": {"moving_atoms_with_all_others_held": ["H286"], "harmonic_modes_per_cm": {"start": [756, 934, 1319], "top": ["845i", 1006, 1636], "end": [880, 1079, 3073]}, "zero_point_energy_to_add_eV": {"barrier": {"H": -0.023, "D": -0.016}, "reverse_barrier": {"H": -0.148, "D": -0.105}, "reaction_energy": {"H": 0.125, "D": 0.089}}}, "rates": {"about": "Estimates as (kT/h) exp(−barrier/kT), with any zero-point term above, and with no entropy or tunnelling. They are for atoms that already lie as at that end, so the supply of a reactant isn't in them. A barrier under 0.15 eV has none, nor has a path with no top between its ends, or an end that is held or that lies over a dip. The isotope ratio is from the harmonic partition functions of the modes above. An error of 0.1 eV is a factor of 18 at 125 °C, and of 6 at 400 °C.", "forward at 125 °C": {"log10_per_second": {"HSE06": -26.7, "HISS": -30.0, "r²SCAN": -27.7}, "spread_in_decades": 3.3, "rate_over_that_with_D_for_every_moving_H": 1.4}, "forward at 400 °C": {"log10_per_second": {"HSE06": -10.3, "HISS": -12.2, "r²SCAN": -10.9}, "spread_in_decades": 1.9, "rate_over_that_with_D_for_every_moving_H": 1.4}, "reverse at 125 °C": {"log10_per_second": {"HSE06": 10.7, "HISS": 10.9}, "spread_in_decades": 0.2, "rate_over_that_with_D_for_every_moving_H": 3.7}, "reverse at 400 °C": {"log10_per_second": {"HSE06": 11.9, "HISS": 11.9}, "spread_in_decades": 0.0, "rate_over_that_with_D_for_every_moving_H": 2.3}}, "electrons_in_HSE06": {"gap of GaN, eV": 3.21, "start": {"iao_charges": {"H286": -0.27, "Al248": 1.26, "Al252": 1.26, "Al173": 1.31, "O193": -0.9}}, "top": {"iao_charges": {"H286": 0.27, "Al248": 1.01, "Al252": 1.0, "Al173": 1.3, "O193": -0.8}, "localised orbitals over the valence edge of GaN": [{"eV": 1.16, "spin": "both", "filling": 1.0, "largest_shares": {"H286": 0.25, "Al252": 0.18, "Al248": 0.16, "O193": 0.1}}, {"eV": 4.8, "spin": "both", "filling": 0.0, "largest_shares": {"Al248": 0.1, "H286": 0.05, "O172": 0.04, "O221": 0.04}}]}, "end": {"iao_charges": {"H286": 0.4, "Al248": 0.87, "Al252": 0.98, "Al173": 1.29, "O193": -0.74}, "localised orbitals over the valence edge of GaN": [{"eV": 1.24, "spin": "both", "filling": 1.0, "largest_shares": {"Al248": 0.3, "Al252": 0.26, "H286": 0.05, "O221": 0.04}}]}}, "ends_in_HSE06": {"start": [{"atom": "H286", "bonds_angstrom": {"Al252": 1.816, "Al248": 1.893}, "bond_angles_degrees": [160.7]}, {"atom": "Al248", "bonds_angstrom": {"O193": 1.751, "O281": 1.787, "O221": 1.887, "H286": 1.893, "O254": 1.922}}, {"atom": "Al252", "bonds_angstrom": {"O181": 1.811, "H286": 1.816, "O227": 1.843, "O225": 1.853, "O239": 1.915}}, {"atom": "Al173", "bonds_angstrom": {"O265": 1.78, "O201": 1.797, "O221": 1.821, "O172": 1.833, "O243": 2.195}}, {"atom": "O193", "bonds_angstrom": {"Al248": 1.751, "Al244": 1.755, "Al240": 1.852}, "bond_angles_degrees": [105.3, 119.0, 135.0]}], "end": [{"atom": "H286", "bonds_angstrom": {"O193": 0.993}}, {"atom": "Al248", "bonds_angstrom": {"O281": 1.817, "O193": 1.909, "O221": 1.924, "O254": 2.013}, "bond_angles_degrees": [81.3, 86.8, 88.4, 97.6, 100.0, 167.4]}, {"atom": "Al252", "bonds_angstrom": {"O225": 1.883, "O181": 1.91, "O227": 1.931, "O239": 1.972}, "bond_angles_degrees": [78.1, 79.5, 82.8, 84.3, 130.1, 137.0]}, {"atom": "Al173", "bonds_angstrom": {"O265": 1.789, "O201": 1.793, "O221": 1.819, "O172": 1.844, "O243": 2.223}}, {"atom": "O193", "bonds_angstrom": {"H286": 0.993, "Al244": 1.865, "Al248": 1.909, "Al240": 2.068}, "bond_angles_degrees": [94.0, 97.1, 102.6, 108.4, 121.6, 127.4]}]}, "near_atoms_in_HSE06_angstrom": {"start": {"H286": [1.17, 0.83, -0.34], "O193": [-0.34, -0.74, 1.1], "Al248": [1.38, -0.43, 1.06], "O227": [-1.31, 1.27, -1.43], "Al252": [0.44, 1.75, -1.72], "Al244": [-1.76, 0.2, 1.5], "O277": [-0.99, 1.89, 1.24], "O281": [1.83, -1.98, 0.29], "Al240": [-0.94, -2.49, 0.95], "Al182": [-2.09, 2.15, -0.16], "O170": [-0.45, -2.87, -0.73], "O225": [0.22, 0.5, -3.07], "O266": [-2.5, -1.62, 1.23], "O239": [0.02, 3.31, -0.69], "O254": [1.41, -0.61, 2.97], "Al186": [-1.52, 0.22, -2.85], "O258": [-3.12, 0.88, 0.56], "Al192": [0.17, 3.23, 1.2], "O221": [3.11, 0.3, 1.32], "O282": [0.39, -3.27, 1.93], "O172": [2.03, 3.31, 1.23], "Al173": [3.38, 2.08, 1.07], "O201": [3.59, 2.05, -0.71], "Al273": [2.23, -3.35, 1.5], "Al188": [2.97, 0.15, 3.56], "Al194": [4.35, -1.12, 1.17], "Al213": [2.79, 2.05, -3.81], "O155": [4.5, 1.71, -5.18]}, "top, those over 0.1 Å from the start": {"H286": [0.0, 0.0, 0.0], "O193": [-0.36, -0.66, 0.88], "Al248": [1.47, -0.33, 1.03], "O227": [-1.39, 1.13, -1.39], "Al252": [0.41, 1.59, -1.61], "O277": [-1.06, 1.88, 1.33], "Al240": [-0.97, -2.6, 0.9], "O239": [-0.2, 3.18, -0.64], "Al213": [2.61, 2.12, -3.6], "O155": [4.66, 1.62, -5.23]}, "end, those over 0.1 Å from the start": {"H286": [-0.6, -0.36, -0.11], "O193": [-0.41, -0.69, 0.81], "Al248": [1.43, -0.21, 0.88], "O227": [-1.27, 0.92, -1.24], "Al252": [0.52, 1.56, -1.56], "Al244": [-1.85, 0.22, 1.57], "O277": [-1.05, 1.85, 1.37], "Al240": [-1.02, -2.67, 0.92], "Al182": [-2.0, 2.13, -0.17], "O239": [-0.26, 3.12, -0.66], "O254": [1.33, -0.55, 2.86], "O221": [3.21, 0.33, 1.35], "Al213": [2.65, 2.14, -3.61], "O155": [4.66, 1.63, -5.22]}}, "other_routes_in_r²SCAN": ["Its end relaxed to the start's bonds, or most of the way."], "in_a_second_code_eV": {"about": "r²SCAN single points on the same structures, over the start and uncorrected.", "VASP 6.6.1": {"top": 3.24, "end": 3.01}, "our DFT code": {"top": 3.22, "end": 2.99}}, "run_times": ["r²SCAN relaxation in our DFT code (285 atoms): 92 s on 16 vCPUs (AMD EPYC).", "r²SCAN single point with a search for lower states in our DFT code, 4 runs (285 atoms): 141 to 519 s each on 16 vCPUs (AMD EPYC).", "searches for saddles and their ends with a learned potential, and not DFT (285 atoms): 78 s on one shared H100.", "r²SCAN single point in our DFT code, 4 runs (285 atoms): 63 to 91 s each on 16 vCPUs (AMD EPYC).", "r²SCAN relaxation of a reaction's end in our DFT code, 4 runs (285 atoms): 146 to 292 s each on 16 vCPUs (AMD EPYC).", "r²SCAN elastic band in our DFT code (285 atoms): 1,024 s on 16 vCPUs (AMD EPYC).", "HSE06 relaxation in our DFT code (285 atoms): 342 s on 16 vCPUs (AMD EPYC).", "HSE06 single point with a search for lower states in our DFT code (285 atoms): 611 s on 32 vCPUs (AMD EPYC).", "HSE06 relaxation of a reaction's end in our DFT code, 2 runs (285 atoms): 17 to 18 s each on one H100.", "HSE06 elastic band in our DFT code (285 atoms): 92 s on one H200.", "HSE06 single point with a search for lower states in our DFT code, 2 runs (285 atoms): 38 to 39 s each on one H200.", "HSE06 single point with a search for lower states in our DFT code (285 atoms): 39 s on one H100.", "HISS single point with a search for lower states in our DFT code, 2 runs (285 atoms): 55 to 64 s each on one H200.", "HISS single point with a search for lower states in our DFT code (285 atoms): 607 s on 32 vCPUs (AMD EPYC).", "HISS single point with a search for lower states in our DFT code (285 atoms): 59 s on one H100.", "r²SCAN displacements of hydrogen in our DFT code, 3 runs (285 atoms): 284 to 334 s each on 16 vCPUs (AMD EPYC)."]}